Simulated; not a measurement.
{"formula": "ScTi2Nb", "space_group": "P4/mmm", "property": "altermagnetism and spin splitting", "method": {"name": "r²SCAN", "program": "dft", "known_error": "Its classing of a given order agreed with a second analysis for all 137 antiferromagnets in our tests, so it is as sure as the calculated order and structure."}, "notes": ["The remaining notes are on the crystal's structure and ground state.", "r²SCAN can give a metal moments that are too large, or that the real one lacks, and can choose the wrong order."], "values": {"is_altermagnet": false, "largest_spin_moment_within_a_sphere_μB": 0.89}, "structure": {"cell": {"a": 3.381, "c": 6.79}, "sites": [["Sc", "1a", 0, 0, 0], ["Ti", "2h", 0.5, 0.5, 0.2874], ["Nb", "1b", 0, 0, 0.5]], "relaxed_in": "r²SCAN", "starting_structure": "a calculated one from the Alexandria database"}, "ground_state": {"method": "r²SCAN", "program": "dft", "energy_above_hull_meV_per_atom": 76, "magnetic_order": "antiferromagnetic"}, "notes_on_the_results": {"notes": ["In the calculated order, spins are opposed in all of the Ti–Ti pairs at 2.89 Å and in all at 3.38 Å. The real crystal's pattern can be another.", "It isn't an altermagnet, since a translation takes one spin's atoms to the other's, which makes the two spins' bands the same at every k-point. None of the orders that were searched is one."]}}